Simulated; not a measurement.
{"formula": "Y6RhCu5", "space_group": "Cmmm", "property": "relaxed structure and formation energy", "method": {"name": "r²SCAN", "program": "dft", "known_error": "On alloys and other crystals with few anions or none in our tests, it missed measured formation enthalpies by 0.05 eV per atom and volumes by 1.5% on average. Its competing phases and elements may have used any of our builds. Put on one zero, their energies agreed within 0.13 meV per atom in nine of ten, but about one magnetic run in fifty ended in another state."}, "notes": ["A learned potential took the relaxation's first steps, and DFT finished it. No distortion of lower symmetry was looked for, except any that an order of spins or orbitals brings, so the crystal may be unstable against one.", "The hull is built from a list of measured and predicted phases of these elements, in the same method. Most of those were relaxed by a learned potential and then loosely by DFT, which in a few left the potential's cell as it was.", "In our tests the cohesive energies of 22 transition metals missed by 0.4 eV per atom on average, and a compound carries its elements' errors in proportion.", "The states at the Fermi level are averaged over about 0.1 eV.", "A label such as Y1 counts that element's sites, in the structure's order.", "The formation energy is relative to hcp Y (ferromagnetic in r²SCAN, unlike the real metal; the moments lower that metal by about 40 meV per Y atom), fcc Rh and fcc Cu.", "Our list of phases has no other structure of this formula, so none was compared."], "values": {"formation_energy_eV_per_atom": -0.333, "energy_above_hull_meV_per_atom": 23, "cohesive_energy_eV_per_atom": 4.47, "band_gap_eV": 0.0, "states_at_fermi_level_per_eV_per_atom": 0.65, "unenhanced_sommerfeld_coefficient_mJ_per_K2_per_mol_of_atoms": 1.53, "density_g_per_cm3": 6.4, "volume_Å3_per_atom": 20.63, "magnetic_order": "none", "dimensions_of_bonding": 3, "is_polar": false, "nearest_neighbours_Å": {"Y–Rh": 2.97, "Y–Cu": 2.98}, "neighbours": {"Y1": "2 Rh at 2.98 Å, 6 Cu (2 at 2.98 and 4 at 3.01 Å) and 6 Y (1 at 3.41, 4 at 3.44 and 1 at 3.51 Å)", "Y2": "1 Rh at 2.97 Å, 7 Cu at 2.98 to 3.05 Å and 6 Y (3 at 3.44, 1 at 3.47 and 2 at 3.49 Å)", "Rh": "8 Y (4 at 2.97 and 4 at 2.98 Å) and 6 Cu (2 at 3.46 and 4 at 3.48 Å)", "Cu1": "8 Y (4 at 2.98 and 4 at 3.01 Å), 4 Cu at 3.43 Å and 2 Rh at 3.46 Å", "Cu2": "8 Y (2 at 2.98, 4 at 2.99 and 2 at 3.01 Å), 4 Cu (2 at 3.41 and 2 at 3.46 Å) and 2 Rh at 3.48 Å", "Cu3": "8 Y (2 at 2.98, 4 at 3.00 and 2 at 3.05 Å) and 6 Cu (2 at 3.43, 2 at 3.46 and 2 at 3.50 Å)"}, "lowest_mixture_of_other_formulas": [{"formula": "YCu", "space_group": "Pnma", "share_of_atoms": 0.667, "formation_energy_eV_per_atom": -0.242, "structure_is_from": "the Materials Project"}, {"formula": "Y2RhCu", "space_group": "P2_1/m", "share_of_atoms": 0.333, "formation_energy_eV_per_atom": -0.583, "structure_is_from": "OQMD"}], "energy_above_that_mixture_meV_per_atom": 23}, "structure": {"cell": {"a": 4.883, "b": 14.669, "c": 6.914}, "sites": [["Y", "4k", 0, 0, 0.2464], ["Y", "8n", 0, 0.3348, 0.2488], ["Rh", "2b", 0.5, 0, 0], ["Cu", "2c", 0.5, 0, 0.5], ["Cu", "4i", 0, 0.1688, 0], ["Cu", "4j", 0, 0.1643, 0.5]], "relaxed_in": "r²SCAN", "before_relaxation": {"source": "a calculated one from the Alexandria database", "space_group": "Cmmm", "cell": {"a": 4.91, "b": 14.764, "c": 6.963}, "sites": [["Y", "4k", 0, 0, 0.246], ["Y", "8n", 0, 0.3353, 0.2487], ["Rh", "2b", 0.5, 0, 0], ["Cu", "2c", 0.5, 0, 0.5], ["Cu", "4i", 0, 0.17, 0], ["Cu", "4j", 0, 0.1644, 0.5]]}}, "notes_on_the_results": {"notes": ["No lower state came from starting with parallel or opposed spins."]}, "run_times": {"relaxation_and_ground_state": ["The learned potential PET-MAD, first guess at the structure, which DFT may not use (12 atoms): 12 s on 4 vCPUs (AMD EPYC).", "r²SCAN single point, 9 runs (12 atoms): from 12 s (144 k-points, light settings) to 42 s (144 k-points, spin-polarised, light settings) on 4 vCPUs, summing to 3.8 min.", "r²SCAN single point, 3 runs: from 15 s (12 atoms, 360 k-points) to 31 s (24 atoms, 72 k-points, spin-polarised, light settings) on 16 vCPUs (AMD EPYC), summing to 67 s.", "r²SCAN relaxation, 2 runs (12 atoms, 4 steps): 14 s (160 k-points) and 23 s (360 k-points) on 16 vCPUs (AMD EPYC).", "r²SCAN single point with band energies (12 atoms, 200 k-points, bands at 190 k-points): 16 s on 16 vCPUs (AMD EPYC).", "Together these used 48 vCPU-minutes."]}}